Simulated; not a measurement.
{"formula": "Ca2RhGa6", "space_group": "C2/m", "property": "optical response and colour of a metal", "method": {"name": "r²SCAN", "program": "dft", "known_error": "In our tests on 21 metals, its reflectance near 633 nm missed the measured one by 4 percentage points in the median, but by 19 to 28 in copper, TiN and AuAl₂, and in an earlier test by 38 in VN."}, "notes": ["The spectrum is that of independent particles, without local fields or spin–orbit coupling. The free electrons' damping isn't calculated, but taken as 0.1 eV. The transitions between bands are smeared by 0.1 eV, and their lifetimes, which would smooth peaks and dips, are left out.", "A reflectance is a flat surface's at normal incidence, and the colour is that of its mirror reflection in daylight. They and ε are means over polarisations. The film is free-standing and has that mean ε, and the sunlight is AM1.5G. The sphere is far smaller than the wavelength, and a value for a range is a mean over photon energy.", "The lowest plasmon is taken as the first energy at which ε₁ rises through zero with an ε₂ under 2, or under 5 if that zero is sharp. The strongest peak of energy loss can lie far higher. Over 8 eV ε₁ often grazes zero, so the plasmon can be many eV wide, and another zero could have counted. Its energy hasn't been tested against measurement."], "values": {"unscreened_plasma_energy_of_free_electrons_eV": 3.74, "least_unscreened_plasma_energy_over_polarisations_eV": 3.34, "polarisation_of_plasmon_and_onset": "in the direction in which the crystal conducts best", "lowest_plasmon_eV": 13.8, "interband_onset_eV": null, "reflectance_percent": {"450 nm": 58, "550 nm": 62, "633 nm": 63, "650 nm": 63}, "permittivity_at_633_nm": {"ε1": -5.3, "ε2": 28}, "interband_ε2": {"0.5 eV": 47, "0.75 eV": 42, "1 eV": 51, "1.25 eV": 42, "1.5 eV": 31, "2 eV": 27, "3 eV": 15, "5 eV": 6.6}, "plasmonic_quality_−ε1/ε2_at_633_nm": 0.19, "colour_CIELAB": {"L*": 83, "a*": 0, "b*": 3, "C*": 3}, "sunlight_absorbed_by_an_opaque_piece_percent": 38, "daylight_through_a_10_nm_film_percent": 18, "width_of_hyperbolic_range_eV": 0.0, "absorption_of_a_small_sphere_in_water_um2_per_um3": {"400 to 700 nm": 13, "700 to 1350 nm": 3.8}, "mean_interband_ε2_from_800_to_2500_nm": 43}, "structure": {"cell": {"a": 10.147, "b": 5.756, "c": 5.999, "beta": 106.13}, "sites": [["Ca", "4i", 0.3536, 0, 0.1469], ["Rh", "2a", 0, 0, 0], ["Ga", "4i", 0.1187, 0, 0.683], ["Ga", "8j", 0.1323, 0.2712, 0.3299]], "relaxed_in": "r²SCAN", "starting_structure": "a calculated one from the Alexandria database"}, "ground_state": {"method": "r²SCAN", "program": "dft", "energy_above_hull_meV_per_atom": 69, "magnetic_order": "none"}, "notes_on_the_results": {"notes": ["The free electrons' plasma energy is 3.74 eV (4.0 along b, 3.8 at 26° from c and 3.3 at 42° from a). The plasmon is given for light polarised in the direction in which the crystal conducts best. That polarisation's ε₁ first rises through zero at 0.77 eV, but with an ε₂ of 43 that is too damped to count as a plasmon. The lowest zero that is sharp, or has little loss, is the plasmon at 13.80 eV.", "Up to 8 eV, the mean ε₂ of the transitions between bands has a local peak of 52 at 1.0 eV. For light polarised in the direction in which the crystal conducts best, the ε₂ of the transitions between bands is already over 1 at 0.3 eV, the lowest energy that is looked at, so no onset is given. A clear window, in which it stays under 1 just above the plasmon, is looked for only where the plasmon lies under 5 eV.", "At 633 nm, by axis, ε is −14 + 29i at 18° from a, −2.4 + 30i at 34° from c and 0.73 + 26i along b. Depending on the polarisation, the reflectance runs from 57 to 67%, a contrast of 10 points.", "The absorption of a small sphere of it in water has no strong, clear peak between 0.5 and 5 eV, but rises to 78 μm² per μm³ by 5 eV. The sphere's plasmon needs ε₁ near −3.5 and a small ε₂.", "From 1.06 eV to 2.08 eV, ε₁ is negative for one polarisation and positive for another, and that is the widest of several such stretches. But to count as hyperbolic it has to be larger in size than ε₂ in both, and no such range is 0.05 eV wide. Within that stretch it comes nearest at 1.56 eV, where ε is −9.0 + 32i at 32° from a and 8.3 + 34i at 48° from c."]}, "run_times": {"this_property": ["r²SCAN single point with independent-particle optics (9 atoms, 384 k-points, 123 bands, k·p interpolation between the k-points): 4.3 min on 4 vCPUs (AMD EPYC)."]}}